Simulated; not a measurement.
{"formula": "SrS", "space_group": "Fm-3m", "property": "an insulator's quasiparticle gap, with spin–orbit coupling", "method": {"name": "G₀W₀ with spin–orbit coupling, starting from the crystal as relaxed in r²SCAN+rVV10", "program": "dft", "run_in": "G₀W₀ with spin–orbit coupling", "as_run": ["G₀W₀ from r²SCAN, by the DFT code, on the structure that r²SCAN+rVV10 relaxed in the DFT code, with the screening's full dependence on frequency and without phonons. Each band edge is then moved as spin–orbit coupling moves it in r²SCAN."], "by_quantity": ["band gap, least direct gap: G₀W₀ from r²SCAN, plus r²SCAN's shift by spin–orbit coupling"], "in_general": "One step of many-body perturbation theory corrects the band edges, usually r²SCAN's. With elements beyond Ni, each then moves as spin–orbit coupling moves it in r²SCAN. Excitons and phonons are left out. On 23 heavy-atom crystals it missed measured gaps by 0.2 eV on average and 0.9 at worst, mostly too wide. Beyond those, CsF's was 0.8 too narrow. Copper's filled d levels make gaps about 1 eV too narrow, probably partly because our basis is incomplete. The DFT code calculates the quasiparticle levels, and r²SCAN's with and without the coupling. Our own scripts extrapolate the first in plane waves and k-points, interpolate them onto the crystal's denser bands, and add the coupling's effect.", "caveats": ["No parameter was fitted to measurement, but r²SCAN is G₀W₀'s usual start here because it came nearest to measured gaps in tests, which may have included this crystal."]}, "notes": ["G₀W₀ from r²SCAN, by the DFT code, on the structure that r²SCAN+rVV10 relaxed in the DFT code, with the screening's full dependence on frequency and without phonons. Each band edge is then moved as spin–orbit coupling moves it in r²SCAN."], "structure": {"cell": {"a": 6.017}, "sites": [["Sr", "4a", 0, 0, 0], ["S", "4b", 0.5, 0.5, 0.5]], "relaxed_in": "r²SCAN+rVV10", "starting_structure": "a measured one from the Crystallography Open Database"}, "values": {"band_gap_by_G₀W₀_plus_r²SCAN's_shift_by_spin–orbit_coupling_in_eV": 4.35, "least_direct_gap_by_G₀W₀_plus_r²SCAN's_shift_by_spin–orbit_coupling_in_eV": 4.87, "excess_of_the_least_direct_gap_over_the_band_gap_by_G₀W₀_plus_r²SCAN's_shift_by_spin–orbit_coupling_in_eV": 0.52}, "notes_on_the_results": {"notes": ["Band gap in G₀W₀, with spin–orbit coupling: 4.35 eV, indirect, from Γ to X. The least direct gap is 4.87 eV, at X. Without the coupling the band gap is 4.38 eV. The steps and the error that follow are of that gap.", "In r²SCAN without rVV10, G₀W₀'s two edge states lie 2.90 eV apart. With bare exact exchange in place of r²SCAN's exchange and correlation they would lie 9.6 eV apart, so screening takes back 5.2 eV. The quasiparticles' weights Z are 0.78 at the top and 0.83 at the bottom.", "Convergence: 128 k-points, with the screening and the empty bands cut off at 100 eV, give an unconverged 4.10 eV. Extrapolating the mesh, from 64 and 128 points, changes that by +0.02 eV. Extrapolating the basis, by runs with harder PAW files and cutoffs of up to 600 eV on a coarser mesh, changes it by +0.26 eV. The numerical error is about ±0.06 eV, mostly from the basis."], "on_the_method": {"caveats": ["The numerical error is about ±0.06 eV, mostly from the basis."], "uncertainty_of_the_calculation": {"band gap": "0.06 eV"}}}, "run_times": {"this_calculation": ["G₀W₀@r²SCAN quasiparticle energies with their ground state, 6 runs (2 atoms): from 2 s (2×2×2 k-mesh, 132 bands, 100 eV screening cutoff) to 3.3 min (2×2×2 k-mesh, 1,825 bands, 600 eV screening cutoff) on 4 vCPUs (Intel Xeon), summing to 5.0 min.", "r²SCAN single point, 2 runs (2 atoms): 1 s (6×6×6 k-mesh) and 1 s (9×9×9 k-mesh) on 4 vCPUs (Intel Xeon).", "r²SCAN single point with band energies, 2 runs (2 atoms, 6×6×6 k-mesh): 1 s (bands at 46 k-points) and 1 s (bands at 6 k-points) on 4 vCPUs (Intel Xeon).", "r²SCAN+SOC single point with band energies (2 atoms, 6×6×6 k-mesh, with a search for the band edges over many further k-points): 5 s on 4 vCPUs (Intel Xeon).", "Together these used 21 vCPU-minutes."]}}